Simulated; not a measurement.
{"subject": "Diffusion of one Ge adatom on Ni(111)", "series": ["Adatoms on Ni(111), in which the adatom changes", "Ge adatoms on metals' close-packed faces, in which the substrate's metal changes"], "substrate": "The cell has Ni₆₄ and one adatom, in 10.05 × 10.05 Å at 60°, and is 22.0 Å high. It was cut from the fcc crystal (a = 3.554 Å in RPBE), with close-packed rows along x, and its lowest 32 atoms are held. In RPBE the slab's moments of over 0.3 μB are all parallel. The clean slab was relaxed in each semilocal method, also from one random shake, which found nothing lower by over 0.02 eV. No other reconstruction was tried, whatever the real face does.", "method": {"RPBE": "Plane-wave PAW in the DFT code, with a cutoff of 420 eV (the middle of a smooth one), 3 × 3 k-points centred on Γ, Gaussian smearing of 0.15 eV extrapolated to zero, and a dipole correction. Spin is collinear, with a free moment. Each site and saddle is converged to 0.03 eV/Å on DFT's own forces, and each saddle's DFT curvature along its path is negative or nearly zero, unless a doubt says otherwise. Forces had an SCF tolerance of 1e-6 eV an atom, which is looser than the default. Each energy had the default, and the program's search for lower electronic states. In a magnetic slab that search keeps the order of the slab's moments.", "r²SCAN+rVV10": "Converged in the same way at its own lattice constant (-2.5%), with a cutoff of 510 eV. Its points began at RPBE's, and it had no search of its own for other sites or paths.", "search": "The learned potential PET-OMat-S v1.0.0, corrected to this case's 10 RPBE points, proposed the structures. From 6 unlike places it found 2 sites and traced 1 path between sites, and 4 exchanges with one surface atom, of which DFT followed the lowest if it came within about 0.6 eV of the hops. Every energy here is DFT's, but which sites a saddle joins, and the stability of each point in other directions, rest on that corrected potential. An exchange that DFT didn't follow can still end far below the adatom's lowest site.", "left_out": "The energies have no zero-point or thermal part, and no spin–orbit coupling. The cell is neutral, and the surface has no defects but those named."}, "known_errors": ["Against 87 measured barriers on flat faces, mostly of metals, r²SCAN+rVV10's median error is 26% (0.08 eV), more often too high than too low, which misses our mark of 20%. Between cases that share an adatom or a substrate and differ by over 0.1 eV, it has the right order in 169 of 186 pairs, with a mean error of 47% of the mean difference. The measurements have errors too, and those of different laboratories sometimes differ severalfold. On the 67 that all three have, the median errors are 25% in r²SCAN+rVV10, 26% in PBEsol and 19% in RPBE.", "Against 26 measured adsorption energies of metal atoms, nearly all on metals, r²SCAN+rVV10's median error is 26% (0.53 eV; always guessing the measured median gives 15%), and it binds too strongly in 21. That misses our mark of 10%.", "A harder search from other starts, begun on another potential, was made for 24 random cases of this sort. It changed none of 31 barriers by over 0.03 eV, and 2 more had a value in only one of the searches. Rearranged structures are only met by chance, and it met one over 0.1 eV below the usual search's lowest in 1 of those cases. In one its lowest site was 1.6 eV (20%) higher.", "In 15 random cases on flat metals, two more layers with a finer k-mesh and more vacuum changed barriers by a mean of 0.01 eV (2% of their mean size) and at most 0.03 eV, and adsorption energies by a mean of 0.04 eV (1% or less of their mean size) and at most 0.14 eV. In 1 case the larger cell gave no barrier. In one more the two cells' lowest sites were unlike structures, 2.8 eV apart.", "In 11 random cases on flat metals, a wider cell changed barriers by a mean of 0.01 eV (3% of their mean size) and at most 0.07 eV, and adsorption energies by a mean of 0.04 eV (1% of their mean size) and at most 0.11 eV. In one more the two cells' lowest sites were unlike structures, 1.1 eV apart."], "meanings": "An adsorption energy is from the clean slab and the free atom, and is negative where the atom binds. A barrier for hopping is the highest saddle on the lowest route that was found from the adatom's lowest site to a copy of it, less that site's energy. A structure counts as rearranged, and not as a site, if an atom of the slab has left its place, or if the adatom lies over 2 Å below where it would touch the slab from above (by covalent radii).", "energies_eV": {"barrier for hopping, in the easiest direction": {"RPBE": 0.088, "r²SCAN+rVV10": 0.113}, "adsorption energy": {"RPBE": -4.085, "r²SCAN+rVV10": -4.837}}, "rates_per_second": {"about": "At 25, 100, 250 and 400 °C, for crossing one copy of that saddle from the site that its barrier counts from, by transition-state theory with no tunnelling or recrossing. Every method takes RPBE's prefactors, which treat the adatom alone, on a held slab, as a quantum harmonic oscillator. The prefactors haven't been checked against measurements, and an error of 0.1 eV in a barrier changes a rate 49-fold at 25 °C and 5.6-fold at 400 °C.", "hopping, in the easiest direction": {"prefactor": "1.9e12, 1.9e12, 1.9e12, 1.9e12 (from vibrations of 2.6, 2.6 and 5.8 THz at the site, and 3.5 and 5.8 THz across the saddle)", "RPBE": "6.1e10, 1.2e11, 2.7e11, 4.1e11", "r²SCAN+rVV10": "2.3e10, 5.6e10, 1.5e11, 2.7e11"}}, "routes_in_RPBE": {"barrier for hopping, in the easiest direction": "Routes of this height span the whole plane. On the corrected potential one of them has 2 moves, of 1.5 and 1.5 Å, and advances by (-1.3, 2.2) Å."}, "sites_and_saddles_in_RPBE": {"lowest site": {"place": "an fcc hollow (above no atom of the second layer)", "nearest_neighbours_A": "3 Ni at 2.35", "height_over_the_clean_slab's_outermost_atom_A": 1.86, "most_displaced_atom_of_the_slab": "Ni, by 0.04 Å", "adatom's_Bader_charge_e": 0.27, "adatom's_Hirshfeld_moment_muB_along_the_top_layer's": -0.11, "change_in_the_work_function_eV": -0.13, "atoms_around_the_adatom_A": "Ge 0.00 0.00 0.00; Ni 0.00 1.47 -1.83; Ni 1.28 -0.74 -1.83; Ni -1.28 -0.74 -1.83; Ni 2.52 1.46 -1.84; Ni 0.00 -2.91 -1.84; Ni -2.52 1.46 -1.84; Ni 1.25 0.72 -3.88; Ni 0.00 -1.45 -3.88; Ni -1.25 0.72 -3.88"}, "saddle of the hop": {"energy_over_the_lowest_site_eV": 0.088, "place": "a bridge", "nearest_neighbours_A": "2 Ni at 2.29", "height_over_the_clean_slab's_outermost_atom_A": 1.85, "most_displaced_atom_of_the_slab": "Ni, by 0.09 Å", "adatom's_Bader_charge_e": 0.26, "adatom's_Hirshfeld_moment_muB_along_the_top_layer's": -0.11, "change_in_the_work_function_eV": -0.13, "adatom's_rough_share_of_the_motion_along_the_path": 0.95, "atoms_around_the_adatom_A": "Ge 0.00 0.00 0.00; Ni 1.33 0.01 -1.86; Ni -1.33 0.01 -1.86; Ni 0.00 -2.14 -1.77; Ni 0.00 2.14 -1.77; Ni 2.53 -2.18 -1.85; Ni -2.53 -2.18 -1.85; Ni -2.53 2.19 -1.84; Ni 2.53 2.19 -1.84; Ni 0.00 -0.72 -3.88"}, "other site 1": {"energy_over_the_lowest_site_eV": 0.003, "place": "an hcp hollow (above an atom of the second layer)", "nearest_neighbours_A": "3 Ni at 2.35", "height_over_the_clean_slab's_outermost_atom_A": 1.84, "most_displaced_atom_of_the_slab": "Ni, by 0.05 Å", "adatom's_Bader_charge_e": 0.27, "adatom's_Hirshfeld_moment_muB_along_the_top_layer's": -0.12, "change_in_the_work_function_eV": -0.13, "atoms_around_the_adatom_A": "Ge 0.00 0.00 0.00; Ni 1.29 0.74 -1.81; Ni -1.29 0.74 -1.81; Ni 0.00 -1.50 -1.81; Ni 0.00 2.90 -1.83; Ni -2.52 -1.46 -1.83; Ni 2.52 -1.46 -1.83; Ni 0.00 0.00 -3.87"}}, "clean_surface": {"work_function_eV": {"RPBE": 4.86, "r²SCAN+rVV10": 4.98}, "top_layer's_d_band_centre_from_the_Fermi_level_eV": {"RPBE": {"Ni": -1.41}}, "largest_Hirshfeld_moment_of_an_atom_muB": {"RPBE": 0.71, "r²SCAN+rVV10": 0.84}}, "free_atom": {"moment_muB": {"RPBE": 2.0, "r²SCAN+rVV10": 2.0}}, "run_times": ["r²SCAN+rVV10 relaxation of a bulk metal in the DFT code (1 atoms): 9 s on 8 vCPUs (AMD EPYC).", "r²SCAN+rVV10 relaxation of a clean slab (64 atoms): 390 s on 16 vCPUs (AMD EPYC).", "RPBE relaxation of a bulk metal in the DFT code (1 atoms): 8 s on 8 vCPUs (AMD EPYC).", "RPBE relaxation of a clean slab, 2 runs (64 atoms): 31 to 157 s each on 16 vCPUs (AMD EPYC).", "search for sites and paths on the learned potential PET-OMat-S v1.0.0 (65 atoms): 124 s on 8 vCPUs (AMD EPYC).", "RPBE single points that steer the search in the DFT code, 3 runs (65 atoms): 67 to 210 s each on 16 vCPUs (AMD EPYC, Intel Xeon).", "search for sites and paths on the learned potential PET-OMat-S v1.0.0, corrected to the DFT points so far, 2 runs (65 atoms): 139 to 144 s each on 8 vCPUs (AMD EPYC).", "RPBE points that settle a minimum, and its search for lower states, in the DFT code, 2 runs (65 atoms): 167 to 450 s each on 16 vCPUs (AMD EPYC, Intel Xeon).", "RPBE points that settle a saddle, and its search for lower states, in the DFT code (65 atoms): 844 s on 16 vCPUs (Intel Xeon).", "RPBE single point of a clean slab, with the search for lower states, in the DFT code (64 atoms): 146 s on 16 vCPUs (AMD EPYC).", "RPBE states of a free atom in the DFT code (1 atoms): 73 s on 8 vCPUs (AMD EPYC 9755).", "RPBE single points for the adatom's vibrations in the DFT code, 2 runs (65 atoms): 347 to 420 s each on 16 vCPUs (AMD EPYC, Intel Xeon).", "r²SCAN+rVV10 single point of a clean slab, with the search for lower states, in the DFT code (64 atoms): 299 s on 16 vCPUs (AMD EPYC).", "r²SCAN+rVV10 states of a free atom in the DFT code (1 atoms): 141 s on 8 vCPUs (AMD EPYC).", "r²SCAN+rVV10 points that settle a minimum, and its search for lower states, in the DFT code, 2 runs (65 atoms): 649 to 849 s each on 16 vCPUs (AMD EPYC, Intel Xeon).", "r²SCAN+rVV10 points that settle a saddle, and its search for lower states, in the DFT code (65 atoms): 1,352 s on 16 vCPUs (Intel Xeon)."]}